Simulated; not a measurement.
{"formula": "TaMo2Cr", "space_group": "P4mm", "property": "magnetic ground state among collinear orders", "method": {"name": "r²SCAN", "program": "dft", "known_error": "On metals of V to Ni other than oxides and halides in our tests, it told rightly whether a magnet has a net moment or is an antiferromagnet in 82 of 96, made strong magnets' net moments 14% too large on average, and gave moments to 13 of 22 that have no magnetic order. Its competing phases and elements may have used any of our builds. Put on one zero, their energies agreed within 0.13 meV per atom in nine of ten, but about one magnetic run in fifty ended in another state."}, "notes": ["The moments are spins alone, and a site's is that within a sphere whose radius is about 0.4 of its atom's shortest bond.", "A label such as Mo1 counts that element's sites, in the structure's order.", "The values with spin–orbit coupling rest on a further run, with no atom moved and the spins started along c. All the others leave it out.", "r²SCAN puts the magnetic metals Cr, Fe and Co too low in energy beside many of their compounds, so one that has been made can seem unstable, most of all where that element is among its competing phases.", "Plain r²SCAN's moments in the antiferromagnetic metals that we tested were about right where the measured ones are large, but 1 to 2 μB too high where those are about 2 μB or less. Plain r²SCAN also gives moments, small or large, to many metals that have no magnetic order."], "caution": "Some of these results are doubtful; see the notes after them.", "structure": {"cell": {"a": 3.118, "c": 6.253}, "sites": [["Ta", "1a", 0, 0, 0], ["Mo", "1a", 0, 0, 0.4849], ["Mo", "1b", 0.5, 0.5, 0.7336], ["Cr", "1b", 0.5, 0.5, 0.2479]], "relaxed_in": "r²SCAN", "starting_structure": "a calculated one from the Alexandria database"}, "values": {"magnetic_order": "antiferromagnetic", "kind_of_order_is_decided_in_this_method": true, "net_moment_μB_per_formula_unit": 0.0, "site_moments_μB": {"Ta": [0.1, -0.1], "Mo1": [0.25, -0.25], "Mo2": [0.12, -0.12], "Cr": [0.67, -0.67]}, "with_spin_orbit": {"sizes_of_spin_moments_μB": {"Mo": {"from": 0.12, "to": 0.26}, "Cr": 0.7}}, "without_it_on_the_same_k_points": {"sizes_of_spin_moments_μB": {"Mo": {"from": 0.12, "to": 0.27}, "Cr": 0.71}}, "list_of_orders": [{"order": "the ground state's order (spins opposed in all of the Cr–Mo1 pairs at 2.66 Å and none at 5.25 Å)", "energy_meV_per_magnetic_atom": -2.1}, {"order": "parallel spins", "energy_meV_per_magnetic_atom": 0}, {"order": "no moments", "energy_meV_per_magnetic_atom": 9.3}]}, "ground_state": {"method": "r²SCAN", "program": "dft", "energy_above_hull_meV_per_atom": 147}, "notes_on_the_results": {"notes": ["By their coarse meshes of k-points, the list's energies can be several meV off.", "Spins are parallel out to 6.24 Å, and opposed in all of the Cr–Cr pairs at 6.25 Å and in none at 6.97 Å. The spins form alternating (001) layers, 6.3 Å apart.", "This is the lowest state found from 14 collinear starts. The list's distances and energies, per Cr, are from rougher runs with fewer k-points, on the structure relaxed from parallel spins. With the two compared states relaxed and with the full k-points, this state lies 7.8 meV per Cr below the state without moments."]}}